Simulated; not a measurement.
{"formula": "Cs2EuF6", "space_group": "P-3m1", "property": "magnetic ground state among collinear orders", "method": {"name": "r²SCAN", "program": "dft", "known_error": "On compounds whose moments are Eu's in our tests, it told rightly whether a magnet has a net moment or is an antiferromagnet in 40 of 65, gave a net moment to 25 of the 51 antiferromagnets, and gave moments to all 6 that have no magnetic order. Its competing phases and elements may have used any of our builds. Put on one zero, their energies agreed within 0.13 meV per atom in nine of ten, but about one magnetic run in fifty ended in another state."}, "notes": ["The moments are spins alone, and a site's is that within a sphere whose radius is about 0.4 of its atom's shortest bond.", "r²SCAN puts Eu's filled 4f levels too high, which narrows the gap of a compound of divalent Eu or closes it, and its volume can be 5% too small. It also binds trivalent Eu too weakly, by about 0.6 eV for each Eu atom beyond its usual error, in our test against measurement.", "Beside the open 4f shell of trivalent Ce, Eu or Yb, the gap in r²SCAN usually opens at the 4f levels, and was 4 to 8 times too narrow in our tests on five oxides."], "caution": "Some of these results are doubtful; see the notes after them.", "structure": {"cell": {"a": 6.56, "c": 4.902}, "sites": [["Cs", "2d", "1/3", "2/3", 0.2938], ["Eu", "1a", 0, 0, 0], ["F", "6i", 0.1602, 0.8398, 0.7727]], "relaxed_in": "r²SCAN", "starting_structure": "a calculated one from the Alexandria database"}, "values": {"magnetic_order": "ferromagnetic", "kind_of_order_is_decided_in_this_method": false, "net_moment_μB_per_formula_unit": 5.0, "magnetisation_T": 0.32, "site_moments_μB": {"Eu": 5.41, "F": [-0.09, -0.13]}, "list_of_orders_from_another_structure_or_filling": [{"order": "spins opposed in half of the Eu–Eu pairs at 4.89 Å and 2/3 at 6.56 Å", "energy_meV_per_magnetic_atom": -175}, {"order": "spins opposed in none of the Eu–Eu pairs at 4.89 Å and 2/3 at 6.56 Å", "energy_meV_per_magnetic_atom": -175}, {"order": "spins opposed in all of the Eu–Eu pairs at 4.89 Å and 2/3 at 6.56 Å", "energy_meV_per_magnetic_atom": -174}, {"order": "parallel spins", "energy_meV_per_magnetic_atom": 0}]}, "ground_state": {"method": "r²SCAN", "program": "dft", "energy_above_hull_meV_per_atom": 0}, "notes_on_the_results": {"notes": ["By their coarse meshes of k-points, the list's energies can be several meV off.", "Learned potentials relaxed some other structures of this formula and put them higher, and DFT didn't calculate them, so one may still be lower.", "Its Eu has a moment of about 6 μB, which marks it as trivalent, or nearly so. The real trivalent ion has no moment in its ground state, since its orbital moment, which is left out here, cancels its spin. r²SCAN also puts its one empty majority-spin 4f level at or just above the Fermi level, which closes any real gap or makes it far too narrow.", "The magnetic order is undecided, since the lowest states are too close to rank with confidence. One of them has opposed spins and no net moment, and the values are for another.", "This is the lowest state found from seven collinear starts. The list's distances and energies, per Eu, are from rougher runs with fewer k-points, on the structure to which parallel spins first relaxed. With the two compared states relaxed and with the full k-points, the best other state (spins opposed in none of the pairs at 4.89 Å and 2/3 at 6.56 Å) lies 0.5 meV per Eu higher. The list leaves out further states, from +2.0 up. In the list, the state at 0 is a metal.", "Parallel spins gain 199 meV per Eu on leaving the crystal's symmetry, under which the electrons share a degenerate level's orbitals equally. That comes from filling some of those orbitals rather than others, together with the distortion, and mostly from the filling if the atoms hardly move.", "Spin–orbit coupling, which the search of orders leaves out, splits an f shell's levels by itself, so the real crystal may gain nothing by distorting.", "A distortion to a lower symmetry strains the crystal by up to 1.1% and shifts atoms by up to 0.06 Å, which is averaged out in the structure that is given. Before that averaging, Eu has 6 F (2 at 2.11 and 4 at 2.15 Å).", "The list is from before parallel spins gained 199 meV per Eu, so its differences hold much of that gain, and aren't couplings of the spins."]}}